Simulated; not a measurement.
{"series": "Permittivity and gap: perovskite BaZrO₃ with 1 M for Zr and 2 Nb for Zr in 8 formula units, in the lowest arrangement found, stress-free", "what_changes": "M", "about": "These values are gathered from the members' own records, and the series may have further members that aren't given here. A pair of members is compared in the methods that have both. The methods disagree on it if two put it in opposite orders, each by more than any stated margin, and it's otherwise too close to tell if one is within that margin. Signs are counted likewise. A percentage is null where the mean size is within the margin. Agreement between methods doesn't show that they're right.", "quantities": [{"quantity": "1000 over the mean static permittivity", "methods_and_checks": ["DFT in VASP at 0 K, in small ordered cells, from structures that the learned potential PET-MAD proposed. Each functional has its own relaxations. A ferroelectric cell's permittivity is that of one frozen domain. So a dopant or strain that makes it more polar can lower it here, and yet raise it at room temperature, by bringing the Curie point nearer. No such permittivity has a check against measurements. Of the checks against measurements that bear on such cells, r²SCAN+rVV10 passed 2 and missed 1, as the members' records say. It missed the check of changes with doping and alloying. A doped cell is one arrangement in one shape of cell, either of which can decide the sign of a change."], "members": [{"member": "Mg", "note": "As the cell repeats, its added Mg and Nb atoms form endless sheets of sites under 4 Å apart. Its own record lists a doubt.", "r²SCAN+rVV10": 16.1, "PBEsol": 14.2, "LDA": 17.5}, {"member": "Zn", "note": "As the cell repeats, its added Zn and Nb atoms form endless sheets of sites under 4 Å apart. Its own record lists a doubt.", "r²SCAN+rVV10": 14.2, "PBEsol": 12.3, "LDA": 15.7}], "agreement": {"margin": 0.4, "all methods": {"on_each_member's_sign": {"agree": 2, "disagree": 0}, "on_each_pair's_order": {"agree": 1, "disagree": 0}}, "PBEsol against r²SCAN+rVV10": {"on_each_member's_sign": {"agree": 2, "disagree": 0}, "on_each_pair's_order": {"agree": 1, "disagree": 0}, "mean_difference": -1.9, "mean_absolute_difference_as_percent_of_the_mean_size": 12.5, "mean_absolute_difference_in_changes_between_members_as_percent_of_their_mean_size": 0.0}, "LDA against r²SCAN+rVV10": {"on_each_member's_sign": {"agree": 2, "disagree": 0}, "on_each_pair's_order": {"agree": 1, "disagree": 0}, "mean_difference": 1.45, "mean_absolute_difference_as_percent_of_the_mean_size": 9.6, "mean_absolute_difference_in_changes_between_members_as_percent_of_their_mean_size": 5.3}}}, {"quantity": "the permittivity between fields of ±1 MV/cm along the most polarisable axis", "methods_and_checks": ["DFT in VASP at 0 K, in small ordered cells, from structures that the learned potential PET-MAD proposed. Each functional has its own relaxations. For such cells it has no check against measurements. A doped cell is one arrangement in one shape of cell, either of which can decide the sign of a change."], "members": [{"member": "Mg", "note": "As the cell repeats, its added Mg and Nb atoms form endless sheets of sites under 4 Å apart. Its own record lists a doubt.", "r²SCAN+rVV10": 62.3, "PBEsol": 67.6, "LDA": 55.2}, {"member": "Zn", "note": "As the cell repeats, its added Zn and Nb atoms form endless sheets of sites under 4 Å apart. Its own record lists a doubt.", "r²SCAN+rVV10": 67.9, "PBEsol": 77.7, "LDA": 63.3}], "agreement": {"margin": 1.9, "all methods": {"on_each_member's_sign": {"agree": 2, "disagree": 0}, "on_each_pair's_order": {"agree": 1, "disagree": 0}}, "PBEsol against r²SCAN+rVV10": {"on_each_member's_sign": {"agree": 2, "disagree": 0}, "on_each_pair's_order": {"agree": 1, "disagree": 0}, "mean_difference": 7.55, "mean_absolute_difference_as_percent_of_the_mean_size": 11.6, "mean_absolute_difference_in_changes_between_members_as_percent_of_their_mean_size": 80.4}, "LDA against r²SCAN+rVV10": {"on_each_member's_sign": {"agree": 2, "disagree": 0}, "on_each_pair's_order": {"agree": 1, "disagree": 0}, "mean_difference": -5.85, "mean_absolute_difference_as_percent_of_the_mean_size": 9.0, "mean_absolute_difference_in_changes_between_members_as_percent_of_their_mean_size": 44.6}}}, {"quantity": "the gap, in eV", "methods_and_checks": ["DFT in VASP at 0 K, in small ordered cells, from structures that the learned potential PET-MAD proposed. Each functional has its own relaxations, but for the hybrids and any G₀W₀, which are on the r²SCAN+rVV10 structures. Of the checks against measurements that bear on such cells, HSE06 passed 1 and missed none, as the members' records say. A doped cell is one arrangement in one shape of cell, either of which can decide the sign of a change."], "members": [{"member": "Mg", "note": "As the cell repeats, its added Mg and Nb atoms form endless sheets of sites under 4 Å apart. Its own record lists a doubt.", "r²SCAN+rVV10": 3.1, "PBEsol": 2.68, "LDA": 2.7, "HSE06": 4.11, "dielectric-dependent hybrid": 4.42}, {"member": "Zn", "note": "As the cell repeats, its added Zn and Nb atoms form endless sheets of sites under 4 Å apart. Its own record lists a doubt.", "r²SCAN+rVV10": 2.54, "PBEsol": 2.1, "LDA": 2.01, "HSE06": 3.69, "dielectric-dependent hybrid": 3.95}], "agreement": {"margin": 0.02, "all methods": {"on_each_member's_sign": {"agree": 2, "disagree": 0}, "on_each_pair's_order": {"agree": 1, "disagree": 0}}, "PBEsol against r²SCAN+rVV10": {"on_each_member's_sign": {"agree": 2, "disagree": 0}, "on_each_pair's_order": {"agree": 1, "disagree": 0}, "mean_difference": -0.43, "mean_absolute_difference_as_percent_of_the_mean_size": 15.2, "mean_absolute_difference_in_changes_between_members_as_percent_of_their_mean_size": 3.6}, "LDA against r²SCAN+rVV10": {"on_each_member's_sign": {"agree": 2, "disagree": 0}, "on_each_pair's_order": {"agree": 1, "disagree": 0}, "mean_difference": -0.465, "mean_absolute_difference_as_percent_of_the_mean_size": 16.5, "mean_absolute_difference_in_changes_between_members_as_percent_of_their_mean_size": 23.2}, "HSE06 against r²SCAN+rVV10": {"on_each_member's_sign": {"agree": 2, "disagree": 0}, "on_each_pair's_order": {"agree": 1, "disagree": 0}, "mean_difference": 1.08, "mean_absolute_difference_as_percent_of_the_mean_size": 38.3, "mean_absolute_difference_in_changes_between_members_as_percent_of_their_mean_size": 25.0}, "dielectric-dependent hybrid against r²SCAN+rVV10": {"on_each_member's_sign": {"agree": 2, "disagree": 0}, "on_each_pair's_order": {"agree": 1, "disagree": 0}, "mean_difference": 1.36, "mean_absolute_difference_as_percent_of_the_mean_size": 48.4, "mean_absolute_difference_in_changes_between_members_as_percent_of_their_mean_size": 16.1}}}]}